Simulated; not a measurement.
{"material": "amorphous SiO₂/largely crystalline HfO₂ with an oxide layer of 75% P and 25% Ba", "family": "dipole layers between amorphous silica and largely crystalline hafnia", "design": {"dopant": "P", "codopant": "Ba", "share": 25}, "added_cations_1e14_per_cm2": {"Ba": 1.81, "P": 5.44}, "method": "Learned potentials made this structure. NEP89 quenched the two films, and PET-MAD relaxed them, and then, with every mass set to 25 u, melted the middle of the stack at 5000 K, held it at 3200 K for 4.5 ps, cooled it to 1400 K in 9 ps and then to 100 K, and relaxed it. r²SCAN at 500 eV (PAW, Γ point, dipole correction) then relaxed it for up to 12 steps, towards 0.12 eV/Å. Atoms tagged 0 stayed where the potentials put them, and those tagged 2 moved as one body. The undoped stacks' and crystalline oxides' values were calculated beforehand in the DFT code, with the same PAW files. A threshold shift is the vacuum step of a blank, which is the same stack with a layer of HfO₂, less this stack's. In trials with P alone, no chain of bonds joined the silica to the hafnia in 3 of 16 cells. The shift of such a cell is that of two separate faces with the oxide between them, and not of a bonded gate stack.", "check_against_measurements": "This method missed its check: for six elements, differences between mean shifts were 0.32 V off, where 0.25 was allowed and predicting no change gives 0.44. That supports a large change's direction, and not its size. The other quantities are unchecked. No measured shift was compared for Ba. No measured shift was compared for P.", "limits": "There is no silicon channel, gate metal or fixed charge, and the layer was put at the interface by hand. The potentials have no explicit long-range electrostatics. PET-MAD's energies favour large dipoles more than r²SCAN's do, so it probably exaggerates differences between layers. The slab's free faces can set its gap. The melt's height is fixed by an assumed volume for each oxide, which the added thickness mostly repeats.", "note": "This is one small glass. Its step scatters from glass to glass by 0.6 to 1.2 V, depending on the layer, so only the mean of many is a prediction. A state's shares are as the DFT code divides it among the atoms, and another division would give other shares.", "zero_of_the_shifts": "The blank only adds HfO₂ to HfO₂, which should shift nothing, yet its vacuum step lies 0.26 ± 0.05 V from that of the stack with no layer, for an unknown cause. So the zero of these shifts is unsure by about that much, and those from the blank were mostly more negative than the measured ones.", "threshold_shift_of_all_cells_V": {"mean": -0.817, "standard_error": 0.097, "cells": 127, "mean_from_the_stack_with_no_layer": -0.553}, "r2SCAN": {"vacuum_step_hafnia_less_silica_eV": 1.221, "slab_gap_eV": 2.459, "highest_filled_state_shares": {"Si": 0.0, "O": 0.96, "Hf": 0.04, "P": 0.0, "Ba": 0.0}, "lowest_empty_state_shares": {"Si": 0.3, "O": 0.69, "Hf": 0.0, "P": 0.01, "Ba": 0.0}, "threshold_shift_V": -3.242, "largest_force_left_eV_per_angstrom": 0.077, "dopants": {"Ba": {"effective_coordination_number": 6.04, "oxygen_bond_angstrom": 2.695, "share_of_its_oxygens_on_Si": 0.36, "share_of_its_oxygens_on_Hf": 0.57}, "P": {"effective_coordination_number": 3.8, "oxygen_bond_angstrom": 1.533, "share_of_its_oxygens_on_Si": 0.45, "share_of_its_oxygens_on_Hf": 0.27}}, "Si_O_Si_bridges": 41, "oxygens_on_one_Si": 14, "O_O_bonds": 0}, "structure_from_the_learned_potentials": {"cell_angstrom": [10.5, 10.5, 30.0], "elements": "Si O Si O Si O Si Si O O O Si O Si O O O Si O O O O Si O Si O O O O Si O O O O O O Si Si Si Si Si O O O O O Si O O O O O O O O O Si O O O Si Si O O O Si O Si O O Si Si O O Hf Hf O O Hf O Hf O O O O Hf Hf O Hf O Hf O O Hf O O O O O Hf O Hf O O O O Hf O O O O Hf O O Hf O O Hf Hf O O Hf O Hf Hf O Hf O O O Hf O O O Hf O O O O O O Hf Hf O P O P Ba O P Ba O O O O O O O O O O P O O O O P O P", "tags": "0101000011111101111111011001100100101110100001111000001000010100110100101212211221211221122211122111212111112212111122111222121212212212221212221111111111111111111111111", "positions_angstrom": [[3.743, 9.258, 7.172], [5.656, 3.508, 10.561], [0.996, 9.025, 6.33], [4.115, 1.484, 10.974], [5.669, 6.847, 7.338], [3.729, 0.395, 7.385], [1.188, 6.043, 6.011], [9.689, 3.949, 5.779], [0.977, 8.867, 14.008], [0.947, 8.104, 10.2], [7.492, 5.292, 10.594], [8.69, 1.37, 9.221], [0.724, 6.479, 12.335], [1.792, 4.455, 10.488], [6.398, 7.084, 8.763], [9.68, 9.273, 12.225], [5.353, 3.242, 14.465], [10.085, 9.726, 13.754], [0.347, 4.466, 9.761], [9.054, 0.031, 10.054], [3.339, 4.073, 16.028], [0.72, 4.832, 14.37], [3.985, 4.706, 6.132], [2.596, 10.316, 15.587], [4.926, 3.882, 15.919], [5.349, 4.508, 5.206], [6.988, 3.467, 7.04], [8.358, 2.717, 10.148], [4.85, 9.87, 12.066], [10.188, 5.199, 8.445], [9.614, 4.097, 7.407], [2.649, 0.152, 12.932], [8.946, 6.193, 8.73], [3.477, 3.138, 6.371], [2.406, 5.942, 10.369], [4.702, 2.614, 8.452], [6.71, 2.691, 13.804], [8.589, 9.385, 11.08], [4.358, 2.76, 10.001], [4.295, 1.884, 7.068], [7.237, 3.71, 10.888], [2.595, 9.152, 6.022], [4.532, 5.652, 7.382], [8.241, 4.316, 5.074], [0.747, 9.041, 7.941], [2.884, 3.442, 9.966], [1.707, 7.134, 11.184], [1.644, 4.196, 12.131], [5.11, 6.79, 12.834], [8.18, 1.117, 6.036], [0.695, 7.567, 5.664], [9.844, 1.242, 8.045], [0.072, 10.287, 5.842], [0.232, 5.026, 5.193], [2.399, 10.184, 10.31], [2.716, 5.594, 5.607], [6.854, 4.629, 5.889], [5.634, 1.477, 6.255], [7.288, 1.22, 8.447], [7.305, 3.371, 12.478], [9.772, 1.103, 6.394], [2.409, 9.586, 14.176], [5.046, 8.304, 6.835], [3.22, 8.6, 8.565], [8.141, 7.951, 10.501], [7.693, 6.621, 9.661], [6.85, 6.189, 6.398], [1.8, 9.077, 9.209], [0.929, 5.877, 7.622], [10.278, 2.436, 5.595], [3.419, 0.141, 11.505], [7.044, 1.832, 6.95], [8.572, 1.349, 21.234], [2.927, 3.091, 22.913], [4.244, 9.979, 20.487], [1.678, 6.583, 24.5], [5.781, 4.837, 24.923], [9.079, 10.02, 19.335], [0.496, 9.826, 20.116], [0.532, 4.834, 24.926], [1.679, 3.085, 24.499], [1.941, 8.604, 20.693], [8.176, 3.084, 22.914], [4.092, 1.325, 21.351], [9.281, 3.186, 19.282], [9.59, 8.333, 23.395], [6.928, 3.085, 24.5], [3.85, 9.872, 18.584], [2.568, 2.627, 20.824], [0.534, 8.334, 24.92], [4.341, 8.337, 23.395], [5.456, 10.087, 23.11], [1.619, 4.361, 20.445], [2.585, 9.203, 17.321], [4.789, 4.638, 18.66], [0.534, 1.335, 24.922], [8.175, 6.588, 22.913], [1.327, 1.137, 20.541], [2.755, 7.379, 16.661], [2.246, 6.559, 20.855], [2.975, 4.838, 24.872], [5.43, 6.444, 20.286], [0.204, 6.582, 23.11], [0.334, 6.55, 20.099], [4.472, 8.125, 21.266], [9.398, 4.758, 21.292], [7.835, 9.855, 20.844], [6.986, 5.189, 20.666], [0.206, 3.085, 23.109], [2.925, 10.084, 22.912], [8.765, 6.041, 18.629], [9.591, 4.833, 23.396], [6.255, 2.717, 19.465], [8.516, 5.284, 15.402], [0.029, 4.774, 19.147], [7.081, 7.865, 20.699], [8.226, 1.339, 24.871], [1.677, 10.084, 24.497], [8.657, 6.632, 20.644], [0.955, 9.691, 18.19], [9.549, 8.503, 21.308], [9.591, 1.336, 23.396], [5.783, 1.335, 24.925], [6.927, 6.586, 24.498], [7.988, 3.288, 20.767], [2.976, 8.335, 24.87], [3.174, 5.658, 17.472], [2.975, 1.337, 24.865], [7.538, 3.976, 17.16], [8.222, 4.836, 24.868], [4.341, 4.836, 23.396], [4.118, 5.139, 21.316], [8.226, 8.336, 24.872], [8.175, 10.087, 22.914], [7.207, 6.104, 17.155], [5.455, 3.086, 23.111], [2.926, 6.586, 22.913], [5.784, 8.338, 24.922], [6.106, 10.372, 20.087], [0.202, 10.084, 23.11], [5.504, 5.353, 16.186], [4.343, 1.335, 23.394], [6.929, 10.086, 24.501], [5.454, 6.587, 23.108], [6.179, 10.209, 12.772], [6.459, 9.135, 13.842], [8.502, 3.884, 15.956], [8.024, 1.28, 17.832], [10.275, 0.73, 14.101], [7.467, 9.062, 15.198], [1.356, 2.407, 15.379], [7.235, 10.13, 11.685], [7.859, 2.788, 14.933], [3.566, 8.372, 14.162], [7.136, 7.777, 15.88], [1.394, 4.914, 17.734], [7.212, 10.336, 15.893], [9.755, 3.177, 16.404], [3.365, 6.647, 19.253], [6.017, 6.901, 18.429], [5.265, 2.725, 17.128], [1.405, 5.342, 13.2], [8.888, 8.925, 14.599], [3.699, 2.482, 19.081], [2.946, 7.885, 11.918], [2.829, 5.977, 13.557], [5.026, 3.133, 18.66], [6.229, 1.114, 13.381], [3.764, 7.23, 13.131]]}, "structure_after_r2SCAN": {"cell_angstrom": [10.5, 10.5, 30.0], "elements": "Si O Si O Si O Si Si O O O Si O Si O O O Si O O O O Si O Si O O O O Si O O O O O O Si Si Si Si Si O O O O O Si O O O O O O O O O Si O O O Si Si O O O Si O Si O O Si Si O O Hf Hf O O Hf O Hf O O O O Hf Hf O Hf O Hf O O Hf O O O O O Hf O Hf O O O O Hf O O O O Hf O O Hf O O Hf Hf O O Hf O Hf Hf O Hf O O O Hf O O O Hf O O O O O O Hf Hf O P O P Ba O P Ba O O O O O O O O O O P O O O O P O P", "tags": "0101000011111101111111011001100100101110100001111000001000010100110100101212211221211221122211122111212111112212111122111222121212212212221212221111111111111111111111111", "positions_angstrom": [[3.743, 9.258, 7.172], [5.621, 3.552, 10.508], [0.996, 9.025, 6.33], [4.025, 1.533, 10.976], [5.669, 6.847, 7.338], [3.729, 0.395, 7.385], [1.188, 6.043, 6.011], [9.689, 3.949, 5.779], [0.859, 8.854, 13.894], [0.898, 8.136, 10.206], [7.485, 5.294, 10.598], [8.684, 1.382, 9.236], [0.601, 6.428, 12.284], [1.771, 4.481, 10.491], [6.398, 7.084, 8.763], [9.46, 9.307, 12.277], [5.001, 3.168, 14.301], [9.95, 9.712, 13.795], [0.326, 4.449, 9.747], [9.07, 0.037, 10.04], [2.919, 4.134, 15.795], [0.504, 4.755, 14.288], [3.985, 4.706, 6.132], [2.321, 10.285, 15.607], [4.506, 3.895, 15.72], [5.349, 4.508, 5.206], [6.988, 3.467, 7.04], [8.321, 2.722, 10.158], [4.738, 9.828, 11.943], [10.188, 5.199, 8.445], [9.614, 4.097, 7.407], [2.579, 0.163, 12.928], [8.946, 6.193, 8.73], [3.477, 3.138, 6.371], [2.326, 5.984, 10.341], [4.702, 2.614, 8.452], [6.424, 2.659, 13.75], [8.488, 9.425, 11.051], [4.316, 2.791, 9.997], [4.295, 1.884, 7.068], [7.188, 3.717, 10.904], [2.595, 9.152, 6.022], [4.532, 5.652, 7.382], [8.241, 4.316, 5.074], [0.747, 9.041, 7.941], [2.865, 3.503, 9.902], [1.611, 7.138, 11.205], [1.649, 4.208, 12.115], [4.951, 6.747, 12.883], [8.18, 1.117, 6.036], [0.695, 7.567, 5.664], [9.844, 1.242, 8.045], [0.072, 10.287, 5.842], [0.232, 5.026, 5.193], [2.35, 10.221, 10.275], [2.716, 5.594, 5.607], [6.854, 4.629, 5.889], [5.634, 1.477, 6.255], [7.288, 1.22, 8.447], [7.154, 3.34, 12.473], [9.772, 1.103, 6.394], [2.264, 9.602, 14.172], [5.046, 8.304, 6.835], [3.22, 8.6, 8.565], [8.114, 7.972, 10.464], [7.692, 6.62, 9.671], [6.85, 6.189, 6.398], [1.789, 9.075, 9.222], [0.929, 5.877, 7.622], [10.278, 2.436, 5.595], [3.337, 0.172, 11.505], [7.044, 1.832, 6.95], [7.858, 1.332, 21.039], [2.245, 3.083, 22.762], [3.602, 9.963, 20.383], [0.996, 6.575, 24.348], [5.1, 4.83, 24.772], [8.431, 9.976, 19.159], [-0.149, 9.811, 19.909], [-0.15, 4.826, 24.775], [0.997, 3.077, 24.348], [1.307, 8.607, 20.476], [7.494, 3.077, 22.762], [3.432, 1.332, 21.182], [8.64, 3.173, 19.179], [8.908, 8.325, 23.244], [6.246, 3.078, 24.349], [3.262, 9.82, 18.479], [1.924, 2.604, 20.662], [-0.148, 8.326, 24.769], [3.659, 8.329, 23.244], [4.774, 10.079, 22.959], [0.991, 4.337, 20.295], [2.022, 9.071, 17.26], [4.175, 4.646, 18.414], [-0.148, 1.328, 24.771], [7.494, 6.58, 22.762], [0.684, 1.13, 20.313], [2.144, 7.3, 16.41], [1.65, 6.557, 20.693], [2.293, 4.831, 24.72], [4.822, 6.458, 20.093], [-0.478, 6.574, 22.959], [-0.271, 6.526, 19.947], [3.797, 8.088, 21.104], [8.753, 4.755, 21.14], [7.189, 9.843, 20.692], [6.336, 5.179, 20.485], [-0.476, 3.078, 22.958], [2.243, 10.077, 22.761], [8.189, 6.024, 18.503], [8.909, 4.826, 23.245], [5.58, 2.728, 19.325], [8.188, 5.198, 15.316], [-0.595, 4.735, 19.025], [6.434, 7.84, 20.506], [7.544, 1.331, 24.72], [0.995, 10.076, 24.346], [8.042, 6.629, 20.517], [0.355, 9.68, 17.98], [8.897, 8.49, 21.147], [8.909, 1.328, 23.244], [5.101, 1.328, 24.774], [6.245, 6.578, 24.347], [7.325, 3.293, 20.636], [2.294, 8.328, 24.719], [2.524, 5.617, 17.311], [2.293, 1.329, 24.714], [7.04, 3.968, 17.063], [7.54, 4.829, 24.717], [3.659, 4.829, 23.245], [3.457, 5.18, 21.114], [7.544, 8.328, 24.72], [7.493, 10.079, 22.763], [6.711, 6.11, 17.023], [4.773, 3.078, 22.96], [2.244, 6.578, 22.762], [5.102, 8.33, 24.771], [5.457, 10.352, 19.949], [-0.48, 10.077, 22.958], [5.173, 5.326, 15.882], [3.661, 1.328, 23.243], [6.247, 10.078, 24.349], [4.773, 6.58, 22.957], [6.081, 10.191, 12.618], [6.486, 9.085, 13.597], [8.089, 3.844, 15.945], [7.344, 1.282, 17.767], [10.158, 0.707, 14.156], [7.315, 9.029, 15.093], [1.004, 2.356, 15.748], [7.075, 10.202, 11.453], [7.496, 2.697, 14.935], [3.456, 8.413, 14.178], [6.874, 7.762, 15.729], [0.81, 4.776, 17.579], [6.964, 10.32, 15.703], [9.292, 3.125, 16.485], [2.721, 6.679, 19.028], [5.431, 6.882, 18.203], [4.72, 2.718, 16.949], [1.278, 5.312, 13.201], [8.8, 8.886, 14.678], [3.044, 2.505, 18.851], [2.833, 7.88, 11.949], [2.638, 6.026, 13.623], [4.391, 3.138, 18.468], [6.051, 1.075, 13.253], [3.625, 7.234, 13.186]]}, "run_times": ["melt and quench of 2 cells with the learned potential PET-MAD, 64 runs (169 atoms): 2,009 to 7,471 s each on 4 vCPUs (AMD EPYC, Intel Xeon).", "r²SCAN relaxation, 128 runs (169 atoms): 152 to 1,384 s each on 16 vCPUs (AMD EPYC, Intel Xeon).", "HSE06 single point, 4 runs (169 atoms): 619 to 763 s each on 16 vCPUs (AMD EPYC)."]}